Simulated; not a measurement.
{"formula": "Rb3CeBr6", "space_group": "P2_1/c", "property": "effective masses", "method": {"name": "r²SCAN+U without spin–orbit coupling or phonons, as the bare bands' conductivity masses, averaged over each edge's carriers at 300 K", "program": "The DFT code and BoltzTraP2 26.3.1", "known_error": "Our tests don't cover masses that fail their checks, or that are from a gap under 0.1 eV."}, "notes": ["Carrier masses, by BoltzTraP2 on the DFT code's bands in r²SCAN+U without spin–orbit coupling, whose gap is 2.15 eV. They are averaged over the carriers in all of a band edge's valleys at 300 K, with one relaxation time. Below, k is in the reciprocal axes of the conventional cell. The figures in these notes are only a guide, and aren't given as values.", "Values are capped at 50 mₑ. A heavier mass is only rough, and the interpolation's noise can make it far too light.", "These masses can depend strongly on the U, and with the same U two codes differed by a quarter in one of our tests. Real carriers in such a crystal may hop as small polarons, which are left out.", "The remaining notes are on the crystal's structure and ground state.", "In our tests on UO₂, CeO₂ and CeF₃, the gap in r²SCAN+U was about 1 to 3 eV too narrow (against the measured gaps in Chen and Kaltsoyannis, J. Phys. Chem. C 126, 11426, 2022; Lukens et al., Chemical Science, 2023; and Itoh et al., Journal of Luminescence, 2009).", "r²SCAN+U can choose the wrong magnetic order, or give one to a crystal that really has none."], "caution": "Some of these results are doubtful; see the notes after them.", "values": {"electron_mass_mₑ": null, "hole_mass_mₑ": null}, "structure": {"cell": {"a": 8.083, "b": 8.772, "c": 13.874, "beta": 123.23}, "sites": [["Rb", "2a", 0, 0, 0], ["Rb", "4e", 0.2096, 0.0811, 0.7424], ["Ce", "2d", 0.5, 0, 0.5], ["Br", "4e", 0.1517, 0.1746, 0.4454], ["Br", "4e", 0.2585, 0.7215, 0.4223], ["Br", "4e", 0.4032, 0.0597, 0.2677]], "relaxed_in": "r²SCAN+U (U = 1 eV on Ce)", "starting_structure": "a calculated one from the Alexandria database"}, "ground_state": {"method": "r²SCAN+U", "program": "dft", "energy_above_hull_meV_per_atom": 18, "magnetic_order": "ferromagnetic", "kind_of_order_is_decided_in_this_method": false}, "notes_on_the_results": {"notes": ["Electrons, whose edge lies at the zone-boundary point k = (0, 0.5, 0): 380 mₑ along b, 630 along a and 750 normal to the ab plane, with a harmonic mean of 540. Their density-of-states mass, that of one band with both spins which would hold as many carriers as all their valleys do, is 30.2 mₑ. Two bands of one spin meet at the edge, to within 5 meV. The other spin's edge lies about 0.86 eV higher.", "Holes, whose edge lies at Γ: over 36000 mₑ in all directions. Their band comes within 0.02 eV of that edge at the zone-boundary point k = (0, 0.5, 0), where the gap counts as direct. Their density-of-states mass, that of one band with both spins which would hold as many carriers as all their valleys do, is 20.8 mₑ. Two bands of one spin meet at the edge, to within 5 meV. The other spin's edge lies about 1.52 eV lower.", "The interpolation failed our checks on a uniform k-mesh of 72 points, so these masses are from one of 10,166, with any finer points near the band edges.", "These masses aren't settled, since they fail our usual checks: the holes' interpolated slopes are too far from the calculated ones.", "The remaining notes are on the crystal's structure and ground state.", "The magnetic order is undecided, since the lowest states are too close to rank with confidence. The spins lie 8.1 Å or more apart and hardly couple, so they would be paramagnetic at all but the lowest temperatures."]}, "run_times": {"this_property": ["r²SCAN+U single point with band energies, 45 runs (20 atoms, 60 k-points, spin-polarised): from 43 s (bands at 1 k-point) to 12 min (bands at 468 k-points) on 16 vCPUs, summing to 3.9 h.", "BoltzTraP2, band interpolation and Boltzmann transport, 5 runs (20 atoms, 8 bands): from 3 s (25 irreducible k-points) to 32 s (1,881 irreducible k-points) on 4 vCPUs (AMD EPYC), summing to 49 s.", "BoltzTraP2, band interpolation and Boltzmann transport (20 atoms, 8 bands, 6,914 irreducible k-points): 2.6 min on 32 vCPUs (AMD EPYC).", "Together these used 63 vCPU-hours."]}}